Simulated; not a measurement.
{"formula": "CaCu4Ga6", "space_group": "P-6m2", "property": "optical response and colour of a metal", "method": {"name": "r²SCAN", "program": "dft", "known_error": "In our tests on 21 metals, its reflectance near 633 nm missed the measured one by 4 percentage points in the median, but by 19 to 28 in copper, TiN and AuAl₂, and in an earlier test by 38 in VN."}, "notes": ["The spectrum is that of independent particles, without local fields or spin–orbit coupling. The free electrons' damping isn't calculated, but taken as 0.1 eV. The transitions between bands are smeared by 0.1 eV, and their lifetimes, which would smooth peaks and dips, are left out.", "A reflectance is a flat surface's at normal incidence, and the colour is that of its mirror reflection in daylight. They and ε are means over polarisations. The film is free-standing and has that mean ε, and the sunlight is AM1.5G. The sphere is far smaller than the wavelength, and a value for a range is a mean over photon energy.", "r²SCAN puts the filled d bands of Cu too high, so any transitions from them begin too low, in a true metal by some tenths of an eV.", "The lowest plasmon is taken as the first energy at which ε₁ rises through zero with an ε₂ under 2, or under 5 if that zero is sharp. The strongest peak of energy loss can lie far higher. Over 8 eV ε₁ often grazes zero, so the plasmon can be many eV wide, and another zero could have counted. Its energy hasn't been tested against measurement."], "values": {"unscreened_plasma_energy_of_free_electrons_eV": 5.43, "least_unscreened_plasma_energy_over_polarisations_eV": 5.03, "polarisation_of_plasmon_and_onset": "along c", "lowest_plasmon_eV": 13.72, "interband_onset_eV": null, "reflectance_percent": {"450 nm": 71, "550 nm": 69, "633 nm": 73, "650 nm": 73}, "permittivity_at_633_nm": {"ε1": -19, "ε2": 25}, "interband_ε2": {"0.5 eV": 148, "0.75 eV": 75, "1 eV": 64, "1.25 eV": 49, "1.5 eV": 38, "2 eV": 24, "3 eV": 13, "5 eV": 5.9}, "plasmonic_quality_−ε1/ε2_at_633_nm": 0.74, "colour_CIELAB": {"L*": 87, "a*": 1, "b*": 0, "C*": 1}, "sunlight_absorbed_by_an_opaque_piece_percent": 25, "daylight_through_a_10_nm_film_percent": 17, "width_of_hyperbolic_range_eV": 0.0, "absorption_of_a_small_sphere_in_water_um2_per_um3": {"400 to 700 nm": 11, "700 to 1350 nm": 2.6}, "mean_interband_ε2_from_800_to_2500_nm": 66}, "structure": {"cell": {"a": 7.067, "c": 4.003}, "sites": [["Ca", "1a", 0, 0, 0], ["Cu", "1c", "1/3", "2/3", 0], ["Cu", "3k", 0.7896, 0.2104, 0.5], ["Ga", "3j", 0.5352, 0.4648, 0], ["Ga", "3k", 0.1989, 0.8011, 0.5]], "relaxed_in": "r²SCAN", "starting_structure": "a calculated one from the Alexandria database"}, "ground_state": {"method": "r²SCAN", "program": "dft", "energy_above_hull_meV_per_atom": 48, "magnetic_order": "none"}, "notes_on_the_results": {"notes": ["The free electrons' plasma energy is 5.43 eV (5.0 across c and 6.2 along c). The plasmon is given for light polarised along c, where the crystal conducts best. With the transitions between bands, the lowest plasmon lies at 13.72 eV, where that polarisation's ε₁ rises through zero and ε₂, with the free electrons' part, is 0.49.", "For light polarised along c, the ε₂ of the transitions between bands is already over 1 at 0.3 eV, the lowest energy that is looked at, so no onset is given. A clear window, in which it stays under 1 just above the plasmon, is looked for only where the plasmon lies under 5 eV.", "At 633 nm, depending on the polarisation, it reflects 74% across c and 71% along c, a contrast of 3 points.", "The absorption of a small sphere of it in water has no strong, clear peak between 0.5 and 5 eV, but rises to 85 μm² per μm³ by 5 eV. The sphere's plasmon needs ε₁ near −3.5 and a small ε₂."]}, "run_times": {"this_property": ["r²SCAN single point with independent-particle optics (11 atoms, 396 k-points, 142 bands, k·p interpolation between the k-points): 1.9 min on 4 vCPUs (AMD EPYC)."]}}